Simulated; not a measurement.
{"step": "SiH4* + Cl* → SiH3* + HCl*", "face": "Ti₅Si₃(0001)", "about": "Part of a network of reactions for the thermal atomic layer deposition of Ti5Si3 on itself. The slab was cut from the crystal at rev-vdW-DF2's lattice (a = 7.444, c = 5.105 Å), and is 7.7 Å thick, with its lowest 53% of atoms held and Si and Ti outermost. In rev-vdW-DF2 it had the lowest surface energy of 13 endings of 3 low-index faces that aren't polar, each in its smallest cell, at chemical potentials midway between those of the film's equilibria with its two neighbouring solids. It's a magnet in rev-vdW-DF2, with up to 0.3 μB on an atom, and the learned potentials that proposed its structures take no spin. In rev-vdW-DF2's tests of this slab with Cl, CO and an adatom, a finer k-mesh than the energies' moved an energy of adsorption by up to 0.005 eV (0.2%), and more held layers by 0.08 eV (3.8%), where the percentages are of those energies' mean size. The moments lie in the slab's held underside, and the calculated crystal has none. They vary by a few μB a cell with the method and the k-mesh, at little cost in energy. r²SCAN+rVV10 would make the clean slab a stronger magnet, and 10 meV an atom lower than without spin, but that state isn't used.", "method": "Plane-wave PAW DFT in our DFT code. rev-vdW-DF2 made the structures and vibrations, from starts that learned potentials proposed, and r²SCAN+rVV10, optB88-vdW and RPBE are single points on those structures. optB88-vdW is close kin to rev-vdW-DF2, so their agreement shows little, and RPBE has no dispersion, so it binds large fragments too weakly. A star marks what is adsorbed. Each fragment is alone in its cell on a clean face, where a film that grows is crowded and rough. Energies are electronic, with no zero-point energy unless they say so. The slab is Ti54Si36, with its lowest 48 atoms held, in a cell of 1.44 nm² by 25 Å, with a dipole correction. Its k-mesh is 2×2 shifted for structures and 3×3 shifted for energies, which are extrapolated from a Gaussian smearing of 0.2 eV. Each energy had a search for lower electronic states. rev-vdW-DF2's also tested for a magnet, and the other methods have spin only where it found one. Wavenumbers are with the slab held still, so by the reduced mass the stretch of a bond to one of its atoms is too low, by up to about half where that atom is much the lighter. Reactants and products are each at their lowest found, and apart, from runs that aren't among those timed here. For a metal complex that any cycle doses, a whole silane, H2, O2, O3 and N2O, that is only among the forms in which it lands from the gas. Atoms count as bonded within 1.22 times the sum of their covalent radii plus 0.1 Å, and hollows of different stacking aren't told apart.", "search": "The learned potential PET-MAD began 18 scans and 40 guesses with the bonds half made, and refined the lowest, which it also tried at 24 other places. Another learned potential climbed from 32 copies of the lowest tops. DFT tried 1 of the lowest paths, and a lower one may exist. Moves between sites and conformers are taken to be faster than the step. One calculator jumped between all these structures, which is the likely cause of any warning on its trajectory's energy.", "known_errors": ["Against 15 barriers of small molecules on Ru, Rh, Ir and NiAl, derived from measurements (three are those of functionals that match molecular beams, one of them RPBE), the mean absolute error was 0.41 eV (46% of the mean size) in rev-vdW-DF2, 0.50 (55%) in r²SCAN+rVV10, 0.35 (39%) in optB88-vdW and 0.16 (18%) in RPBE. On average rev-vdW-DF2 put the 7 from the gas 0.56 eV (77%) too low, the 5 splittings on the surface 0.29 eV (31%) too low and the 3 recombinations 0.28 eV (22%) too high. In rev-vdW-DF2, 29 differences between them of over 0.2 eV (0.87 on average) were 58% off, and 86% had the right sign. So rev-vdW-DF2 missed our pass mark (0.2 eV and 25%, with differences under 50% off and 85% right in sign). RPBE met it. Trends between faces are barely tested. No measured case had a halogen, a precursor or a large ligand, or was on Mo or a silicide.", "A random 162 steps were searched again on PET-MAD alone, about three times as hard and from another seed. In rev-vdW-DF2 its top was over 0.1 eV lower (about 14% of a typical barrier) in 24, and that much higher in 11. Only 10 of the lower ones were converged saddles that lead to the products, and those were at most 0.5 eV lower.", "As a test of the program alone, VASP made r²SCAN+rVV10 single points on the same structures for 1099 steps of smaller fragments without spin. Its barriers differed from our DFT code's by a mean 0.004 eV (0.6% of their mean size), and by at most 0.03."], "outcome": "The top is a saddle that was converged on DFT's forces, with a negative curvature along its mode. DFT relaxations from its two sides gave the structures before and after it. Those could stop at 0.05 eV/Å, so either may be a shelf and no true minimum.", "top_above_the_reactants_eV": {"rev-vdW-DF2": 3.15, "r²SCAN+rVV10": 3.33, "optB88-vdW": 3.15, "RPBE": 2.88, "range": "0.45 eV, 14% of their mean size (0.18 eV without RPBE)"}, "reaction_energy_eV": {"rev-vdW-DF2": 2.65, "r²SCAN+rVV10": 2.8, "optB88-vdW": 2.63, "RPBE": 2.34, "range": "0.46 eV, 18% of their mean size (0.17 eV without RPBE)", "signs": "agree"}, "rates": {"about": "By transition-state theory, at kT/h over the highest in free energy of the top and the two sides, with no tunnelling, diffusion or count of equivalent paths. Where two fragments meet, a constant is per site, and is to be multiplied by both coverages. The adsorbate's atoms vibrate harmonically on a rigid slab, with imaginary modes and those under 50 cm⁻¹ raised to that, which understates the entropy of what is loosely bound.", "°C": [200, 300, 400], "forward": {"rev-vdW-DF2_zero_point_change_to_the_top_eV": -0.09, "rev-vdW-DF2_prefactor_over_the_top_at_300_°C_per_s": "1.2e+14", "log10_rate_constant_per_s": {"rev-vdW-DF2": [-18.6, -12.8, -8.8], "r²SCAN+rVV10": [-20.6, -14.5, -10.1], "optB88-vdW": [-18.7, -12.9, -8.8], "RPBE": [-15.8, -10.5, -6.7], "range": [4.8, 4.0, 3.4], "range_without_RPBE": [2.0, 1.7, 1.3]}}, "backward": {"rev-vdW-DF2_zero_point_change_to_the_top_eV": -0.07, "rev-vdW-DF2_prefactor_over_the_top_at_300_°C_per_s": "3.1e+12", "log10_rate_constant_per_s": {"rev-vdW-DF2": [7.9, 8.7, 9.3], "r²SCAN+rVV10": [7.6, 8.5, 9.1], "optB88-vdW": [7.7, 8.5, 9.1], "RPBE": [7.5, 8.4, 9.0], "range": [0.4, 0.3, 0.3], "range_without_RPBE": [0.3, 0.2, 0.2]}}}, "in_rev-vdW-DF2": {"apart": {"SiH4*": "Si to 3 Ti; H to 1 Ti (×3)", "Cl*": "Cl to 3 Ti", "HCl*": "Cl to 1 Ti", "SiH3*": "Si to 3 Ti; H to 1 Ti (×2)"}, "along_the_path": {"before": {"eV_against_the_top_on_the_structures_mesh": -1.0, "parting_Si1–H2_Å": 1.56, "forming_H2–Cl6_Å": 2.35, "bonded": "Si to 3 Ti; H to 1 Ti (×3); Cl to 1 Si and 1 Ti"}, "top": {"eV_against_the_top_on_the_structures_mesh": 0.0, "parting_Si1–H2_Å": 2.05, "forming_H2–Cl6_Å": 1.38, "bonded": "Si to 3 Ti; H to 1 Ti (×2); Cl to 1 Ti"}, "after": {"eV_against_the_top_on_the_structures_mesh": -0.25, "parting_Si1–H2_Å": 2.63, "forming_H2–Cl6_Å": 1.32, "bonded": "Si to 3 Ti; H to 1 Ti (×2); Cl to 1 Ti"}}, "at_the_top": {"bonds_to_the_slab_Å": {"Si1–Ti(s)": [2.53, 2.53, 2.74], "H4–Ti(s)": [1.91], "H5–Ti(s)": [1.91], "Cl6–Ti(s)": [2.75]}, "own_bonds_Å": {"Si1–H3": 1.51, "Si1–H4": 1.61, "Si1–H5": 1.61, "H2–Cl6": 1.38}, "bader_charge_e": -0.96, "bader_charges_e": {"Si1": 1.1, "H2": 0.21, "H3": -0.61, "H4": -0.64, "H5": -0.64, "Cl6": -0.38}, "work_function_eV": {"clean": 4.54, "with_it": 4.62}, "d_band_centre_of_the_bonded_atoms_when_clean_eV": 0.95, "moment_of_the_cell_μB": {"clean": 2.07, "with_it": 2.05}, "largest_move_of_a_slab_atom_Å": 0.28, "wavenumbers_cm-1": "557i 47 86 112 212 236 279 299 463 540 546 645 1269 1284 1482 1512 1766 2051", "structure_Å": "Si1 0.00 0.00 1.70; H2 1.67 0.95 2.40; H3 0.17 0.10 3.20; H4 0.05 -1.61 1.71; H5 -1.37 0.85 1.71; Cl6 2.86 1.63 2.60; Ti(s) 0.27 -1.68 -0.18; Ti(s) -1.32 1.07 -0.18; Ti(s) 1.92 1.10 0.07"}}, "doubts": ["Some of these results are doubtful; see the notes after them."], "notes_on_the_results": {"doubts": ["SiH4* has no spin in r²SCAN+rVV10, which would make the slab a stronger magnet. Its energy includes rev-vdW-DF2's change with spin less the clean slab's, of -0.02 eV.", "SiH4* had the program's warning on its electronic state: unconfirmed state.", "Cl* has no spin in r²SCAN+rVV10, which would make the slab a stronger magnet. Its energy includes rev-vdW-DF2's change with spin less the clean slab's, of -0.03 eV.", "Cl* had the program's warning on its electronic state: unconfirmed state.", "HCl* has no spin in r²SCAN+rVV10, which would make the slab a stronger magnet. Its energy includes rev-vdW-DF2's change with spin less the clean slab's, of -0.01 eV.", "HCl* had the program's warning on its electronic state: unconfirmed state.", "SiH3* has no spin in r²SCAN+rVV10, which would make the slab a stronger magnet. Its energy includes rev-vdW-DF2's change with spin less the clean slab's, of -0.02 eV.", "SiH3* had the program's warning on its electronic state: unconfirmed state.", "The top has no spin in r²SCAN+rVV10, which would make the slab a stronger magnet. Its energy includes rev-vdW-DF2's change with spin less the clean slab's, of -0.01 eV.", "The top had the program's warning on its electronic state: unconfirmed state."]}, "run_times": ["a search for a fragment's poses with the learned potential PET-MAD (95 atoms): 376 s on 16 vCPUs (AMD EPYC).", "a search for a step's saddles with the learned potential PET-MAD (96 atoms): 1,463 s on 16 vCPUs (AMD EPYC).", "rev-vdW-DF2 search for a saddle and its ends in our DFT code, with the learned potential PET-MAD choosing the steps (96 atoms): 2,726 s on 16 vCPUs (Intel Xeon).", "rev-vdW-DF2 relaxation of a slab in our DFT code (90 atoms): 360 s on 16 vCPUs (AMD EPYC).", "rev-vdW-DF2 single point on a slab in our DFT code, with a search for lower electronic states, 5 runs (90 to 96 atoms): 38 to 9,352 s each on 16 vCPUs (AMD EPYC, Intel Xeon).", "r²SCAN+rVV10 single point on a slab in our DFT code, with a search for lower electronic states, 2 runs (90 to 96 atoms): 334 to 386 s each on 16 vCPUs (Intel Xeon).", "optB88-vdW single point on a slab in our DFT code, with a search for lower electronic states, 2 runs (90 to 96 atoms): 889 to 1,691 s each on 16 vCPUs (AMD EPYC, Intel Xeon).", "RPBE single point on a slab in our DFT code, with a search for lower electronic states, 2 runs (90 to 96 atoms): 1,175 to 1,891 s each on 16 vCPUs (AMD EPYC, Intel Xeon).", "searches for saddles and their ends with a learned potential, and not DFT (96 atoms): 35 s on one shared H100.", "rev-vdW-DF2 force constants of an adsorbate by finite differences in our DFT code (96 atoms): 1,386 s on 16 vCPUs (AMD EPYC)."]}